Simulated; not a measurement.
{"formula": "BeAl2O4", "space_group": "Pnma", "property": "an insulator's band gap by Slater's half-occupation idea, a semilocal stand-in for GW", "method": {"name": "the DFT-1/2 method, starting from the crystal as relaxed in r²SCAN", "program": "VASP 6.6.1; Quantum ESPRESSO 7.5 for the free atoms' tabulated potentials", "run_in": "PBEsol-1/2", "in_general": "Ferreira, Marques and Teles's method (2008) adds to PBEsol the change in an atom's potential on losing half an electron, cut off to give the widest gap. It is self-consistent, without spin–orbit coupling. Against Tran and Blaha's measured gaps (2017), ours average 0.3 eV too wide for 32 semiconductors (at worst 1.0), and too narrow for five wide-gap oxides (0.5), seven wide-gap halides (1.0), and copper(I) oxide and halides (0.9). Quantum ESPRESSO's atomic code gives that change in the potential, and VASP the levels. Our own scripts trim the change, add it to the PAW data, choose the shells and radii, and find the band edges.", "caveats": ["Its base functional and its rule for d shells were kept here partly because the alternatives overshot measured gaps further, and this crystal may have been among those compared."]}, "structure": {"cell": {"a": 9.403, "b": 5.473, "c": 4.422}, "sites": [["Be", "4c", 0.0925, 0.25, 0.4328], ["Al", "4a", 0, 0, 0], ["Al", "4c", 0.2726, 0.25, 0.9949], ["O", "4c", 0.0903, 0.25, 0.7868], ["O", "4c", 0.4333, 0.25, 0.241], ["O", "8d", 0.1632, 0.0157, 0.2568]], "relaxed_in": "r²SCAN", "starting_structure": "a measured one from the Crystallography Open Database"}, "values": {"band_gap_in_PBEsol-1/2_in_eV": 8.9, "excess_of_the_least_direct_gap_over_the_band_gap_in_PBEsol-1/2_in_eV": 0}, "notes_on_the_results": {"notes": ["Band gap in PBEsol-1/2, by VASP, on the structure that r²SCAN gave: 8.90 eV, direct, at Γ.", "In plain PBEsol, the valence top's projection on the atoms' orbitals is 97% O p. Half an electron was taken from O 2p.", "The radius was scanned on a coarser k-mesh, where plain PBEsol gives a gap of 6.36 eV. With O 2p's potential cut off at 1.06, 1.24 and 1.45 Å, the gap is 8.28, 8.82 and 8.81 eV, so 1.34 Å was taken, at the peak of a curve through those.", "With the correction, the projection is 97% O p at the valence top, and 52% O s and 41% Al s at the conduction bottom. Only 53% of the bottom projects on the atoms' orbitals, so much of it lies outside their spheres, which those shares don't show.", "Band gap in r²SCAN itself, by our DFT code in the ground state: 7.35 eV, direct, at Γ."]}, "run_times": {"this_calculation": ["VASP, PBEsol-1/2 ground state and band-edge search, with the coarser runs that choose the correction (28 atoms, 48 k-points): 3.4 min on 16 vCPUs (Intel Xeon)."]}}